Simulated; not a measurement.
{"material": "amorphous As₃₀Ge₂₀Sn₁₅Te₃₅", "nominal_atomic_percent": {"As": 30.0, "Ge": 20.0, "Sn": 15.0, "Te": 35.0}, "how_its_cells_were_made": "A learned potential (a NEP) cooled 6 melts of about 100 atoms (starting temperature 1200 K) at 0.7 K/ps, under 0.3 GPa, and another, PET-MAD, annealed them. VASP, in r²SCAN+rVV10 without spin, then relaxed each glass's atoms and volume at 0 K. The melts were cooled under a load, which was chosen to bring six trial glasses near their measured densities. So fast a quench leaves more disorder than a real glass has, and the composition may really crystallise or unmix.", "cell": "Number 4 of 6. One cell's values scatter about the glass's.", "atoms_in_the_cell": {"As": 30, "Ge": 20, "Sn": 15, "Te": 35}, "structure": {"method": "A learned potential's quench, last relaxed in r²SCAN+rVV10 by our DFT code.", "cubic_cell_side_angstrom": 14.4, "positions_angstrom": {"As": [[9.53, 3.7, 14.05], [13.77, 1.65, 7.12], [8.33, 5.74, 2.55], [12.44, 1.45, 12.3], [12.74, 3.86, 9.12], [4.05, 6.41, 11.18], [9.63, 5.3, 6.69], [12.21, 7.67, 8.52], [5.85, 2.47, 3.31], [9.88, 7.33, 5.42], [6.67, 4.4, 6.0], [3.81, 3.99, 8.82], [0.08, 0.08, 9.27], [2.86, 1.72, 8.15], [4.54, 3.43, 5.2], [10.97, 4.83, 10.6], [5.6, 4.19, 14.05], [3.51, 6.53, 8.76], [2.28, 10.25, 2.25], [4.47, 0.72, 9.76], [10.64, 9.0, 7.15], [6.36, 1.18, 8.08], [11.49, 1.98, 8.06], [4.53, 1.22, 6.37], [10.02, 8.25, 9.43], [7.59, 2.24, 5.1], [9.51, 9.48, 2.07], [13.24, 0.48, 4.97], [4.01, 3.92, 11.28], [11.32, 14.15, 13.67]], "Ge": [[4.32, 6.31, 2.41], [0.93, 13.66, 4.44], [1.49, 3.52, 0.32], [0.76, 9.49, 0.48], [6.24, 4.63, 2.07], [9.11, 9.85, 12.31], [3.23, 12.21, 1.05], [7.41, 2.57, 13.64], [12.31, 12.26, 12.35], [0.34, 11.46, 3.28], [7.86, 7.75, 1.27], [11.95, 5.49, 7.46], [13.89, 12.57, 7.86], [13.17, 3.37, 4.25], [11.73, 9.02, 0.83], [10.49, 2.85, 11.98], [6.21, 3.63, 8.3], [12.19, 0.52, 9.97], [8.89, 13.63, 12.93], [8.52, 6.54, 8.53]], "Sn": [[1.71, 4.83, 5.88], [1.41, 6.68, 11.94], [7.16, 7.41, 4.99], [2.61, 0.57, 12.48], [4.87, 9.65, 12.09], [8.25, 13.41, 4.44], [10.7, 6.05, 0.43], [4.82, 10.33, 4.35], [12.11, 12.61, 5.76], [2.96, 0.74, 3.34], [12.48, 0.27, 1.78], [1.1, 9.31, 7.11], [7.95, 10.68, 7.72], [4.75, 12.41, 9.25], [10.12, 1.9, 1.55]], "Te": [[2.51, 6.06, 0.46], [13.28, 9.97, 4.91], [11.88, 9.48, 12.54], [1.44, 3.25, 11.71], [13.25, 11.33, 1.02], [4.69, 12.31, 13.29], [7.02, 11.64, 10.68], [13.8, 7.42, 1.34], [7.53, 0.46, 0.75], [1.65, 9.6, 12.45], [5.03, 12.84, 2.82], [9.65, 13.36, 6.96], [10.76, 12.75, 10.26], [0.89, 6.63, 8.93], [0.36, 13.04, 11.73], [8.27, 7.38, 13.07], [3.3, 10.04, 9.52], [3.25, 7.02, 4.71], [1.85, 12.46, 6.61], [5.37, 8.62, 1.56], [1.48, 14.26, 0.87], [7.52, 4.78, 10.2], [6.44, 8.0, 7.88], [12.55, 5.68, 12.49], [5.74, 12.32, 6.65], [13.35, 5.98, 5.26], [12.5, 3.95, 1.71], [3.98, 2.24, 0.35], [8.21, 1.44, 11.33], [13.89, 10.41, 9.21], [8.62, 11.14, 0.25], [9.86, 3.05, 4.12], [1.36, 3.33, 3.37], [10.74, 12.63, 3.04], [7.75, 10.4, 4.42]]}}, "density": {"method": "The volume that VASP's r²SCAN+rVV10 gave after the learned potential's quench.", "known_error": "It was about 4% under the measured density in 32 chalcogenide glasses and films.", "g_per_cm3": 5.53}, "thermal_conductivity": {"method": "Calculated by the harmonic theory of Allen and Feldman, in r²SCAN+rVV10 without spin, by our plane-wave PAW DFT code. That relaxed the cell's atoms again at its volume, to 0.003 eV/Å, and found its force constants by perturbation theory, at 300 eV and Γ. They were interpolated to 4×4×4 wavevectors. The long-ranged forces of the Born charges are left out in this cell, and the levels there are smeared by 0.05 eV. A mode's diffusivity sums its couplings to the others by the heat flux, and we gave that sum's delta function a Gaussian's standard deviation of 0.34 meV, which is four spacings of the lower half of the modes. The modes have Bose–Einstein statistics, and the structure is frozen at every temperature. Anharmonicity, the long free paths of sound waves, any electrons' heat and a film's interfaces are left out.", "known_error": "It usually reads low, and it failed its check on changes. For about 35 chalcogenide glasses and films at room temperature, it gave a median of about 0.75 of the measured value, and 0.6 to 1.15 for eight in ten. Most bulk selenides read about 0.7, as did Ge₂Sb₂Te₅, the best-measured film, while one laboratory's films and two Te-rich glasses mostly read high. It followed the changes among bulk Ge–Ga–Se glasses, but among like tellurides it did worse than assuming none. Other temperatures are unchecked, and many such glasses soften or crystallise below 600 K.", "at_300_k_w_per_m_k": 0.154, "along_x_y_and_z_at_300_k_w_per_m_k": [0.148, 0.15, 0.165], "by_temperature_w_per_m_k": {"100 K": 0.143, "150 K": 0.15, "200 K": 0.152, "250 K": 0.153, "300 K": 0.154, "400 K": 0.155, "500 K": 0.155, "600 K": 0.155}, "notes_on_the_results": {"cautions": ["Its response to a field was very uneven, or off by over 10% by the program's estimate, so it was run again without the field."]}}, "run_times": ["r²SCAN+rVV10 relaxation, perturbation theory with a field and Allen–Feldman sums in our DFT code (100 atoms): 1,043 s on 16 vCPUs (AMD EPYC).", "r²SCAN+rVV10 relaxation, perturbation theory and Allen–Feldman sums in our DFT code (100 atoms): 1,127 s on 16 vCPUs (AMD EPYC)."]}